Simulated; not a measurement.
{"formula": "KNaZrS3", "space_group": "C2/c", "property": "refractive index and optical absorption", "method": {"name": "r²SCAN+rVV10 by independent particles, moved to HSE06's gap, without excitons, local fields, phonons or spin–orbit coupling", "program": "dft", "known_error": "In our tests on 54 crystals with direct gaps over 1.2 eV, it missed the refractive index measured below the gap by 3% on average, while Abbe numbers were about a quarter too high, and absorption near the edge was often only half the measured."}, "notes": ["The onsets share the error of HSE06's gap. In our tests on 150 semiconductors to which it gave 1 to 4 eV, HSE06 missed the measured gap by 0.3 eV on average, and was up to about 1 eV too narrow in ionic ones.", "The remaining notes are on the crystal's structure and ground state.", "The gap in r²SCAN+rVV10 is typically 20 to 30% too narrow, by our tests."], "values": {"refractive_index_at_long_wavelengths": 2.17, "electronic_permittivity": 4.69, "refractive_index_at_589_nm": 2.31, "refractive_index_at_589_nm_by_polarisation": {"at 26° from a": 2.16, "along b": 2.38, "at 12° from c": 2.38}, "birefringence_at_long_wavelengths": 0.183, "birefringence_at_589_nm": 0.227, "abbe_number": 9.3, "onset_of_direct_absorption_at_1_per_μm_eV": 3.04, "onset_above_band_gap_eV": 0.24, "onset_of_direct_absorption_at_10_per_μm_eV": 3.29, "direct_absorption_at_589_nm_per_μm": 0, "efficiency_of_an_ideal_solar_cell_0.5_μm_thick_by_direct_absorption_percent": 3.7}, "structure": {"cell": {"a": 6.92, "b": 13.68, "c": 6.751, "beta": 103.06}, "sites": [["K", "4e", 0, 0.2468, 0.25], ["Na", "4e", 0, 0.924, 0.25], ["Zr", "4e", 0, 0.555, 0.25], ["S", "4e", 0, 0.728, 0.25], ["S", "8f", 0.234, 0.4543, 0.5015]], "relaxed_in": "r²SCAN+rVV10", "starting_structure": "a calculated one, made by putting other elements into a structure from the Materials Project or the Crystallography Open Database and relaxing it with the learned potential PET-OMat"}, "ground_state": {"method": "r²SCAN+rVV10", "program": "dft", "energy_above_hull_meV_per_atom": 57, "magnetic_order": "none"}, "notes_on_the_results": {"notes": ["Every transition is moved up by 0.62 eV, which makes the least direct gap 3.03 eV, as in HSE06. The band gap in HSE06 is 2.80 eV, and without phonons nothing is absorbed between the two.", "The transition across r²SCAN+rVV10's least direct gap, at Γ, is weak: its Kane energy 2|p|²/m is 0.65 eV, as a mean over polarisations. The first transition at that point whose mean Kane energy is 1 eV or more lies 0.74 eV higher.", "Some polarisation reaches 1 per μm at 3.03 eV, and at 3.19 eV all of them do, a spread of 0.16 eV. The first polarisation lies at 40° from c and the last along b, 90° apart.", "Up to 10 eV, the mean ε₂, smoothed by 0.1 eV, has peaks of 3.7 at 3.5 eV, 5.7 at 4.7 eV, 5.2 at 6.5 eV and 5.3 at 7.4 eV.", "Sunlight (AM1.5G) offers 3.1 mA/cm² above the band gap of 2.80 eV, of which a film 500 nm thick on a mirror, with no reflection at its front, absorbs 1.6 by direct transitions. With only the radiative loss of a perfect absorber with that gap, a film's efficiency would be 3.7%."]}, "run_times": {"this_property": ["HSE06 single point with band energies (12 atoms, 36 k-points, bands at 5 k-points): 18 s on 16 vCPUs (Intel Xeon).", "r²SCAN+rVV10 single point with independent-particle optics (12 atoms, 60 k-points, 30-point k-mesh for the optics, 115 bands, k·p interpolation between the k-points): 78 s on 4 vCPUs (Intel Xeon).", "r²SCAN+rVV10 single point with independent-particle optics (12 atoms, 60 k-points, 1 k-point for the optics, 32 empty bands): 38 s on 4 vCPUs (Intel Xeon).", "Together these used 13 vCPU-minutes."]}}